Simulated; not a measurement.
{"formula": "Ca2AgGa6Sn", "space_group": "P-4m2", "property": "plasma frequency and Fermi velocity", "method": {"name": "r²SCAN", "program": "The DFT code and BoltzTraP2 26.3.1", "known_error": "In our tests on 28 metals, its plasma frequencies missed the measured ones by 13% in the median and were mostly too high, most of all in the magnets Fe and FeSn, at 1.7 and 2.6 times the measured."}, "notes": ["BoltzTraP2 interpolated the bands from 1632 irreducible k-points. The sums over the Fermi surface are at 300 K, without spin–orbit coupling. The plasma frequency is Drude's, unscreened. All electrons are taken to have one mean free path λ, which isn't calculated. Correlations that make electrons heavier are left out.", "The remaining notes are on the crystal's structure and ground state.", "r²SCAN puts grey tin, the reference for Sn, about 0.1 eV per atom too far below white tin, the metal (against the real difference in Mehl et al., arXiv:2010.07168). So a metal's formation energy can be about 0.1 eV too high for each Sn atom, as our fit to measured intermetallics also finds, with a wide scatter. That changes its energy above the hull only where elemental Sn is a competing phase."], "values": {"plasma_frequency_eV": 4.65, "rms_fermi_velocity_1e5_m_per_s": 9.03, "resistivity_times_mean_free_path_1e-16_ohm_m2": 21.5, "lowest_plasma_frequency_eV": 2.0, "highest_plasma_frequency_eV": 5.52, "resistivity_times_mean_free_path_along_best_axis_1e-16_ohm_m2": 15.6, "resistivity_times_mean_free_path_along_worst_axis_1e-16_ohm_m2": 90.1}, "structure": {"cell": {"a": 4.355, "c": 10.964}, "sites": [["Ca", "2g", 0, 0.5, 0.2618], ["Ag", "1a", 0, 0, 0], ["Ga", "1c", 0.5, 0.5, 0.5], ["Ga", "1d", 0, 0, 0.5], ["Ga", "2g", 0, 0.5, 0.6291], ["Ga", "2g", 0, 0.5, 0.8513], ["Sn", "1b", 0.5, 0.5, 0]], "relaxed_in": "r²SCAN", "starting_structure": "a calculated one, made by putting other elements into a structure from the Materials Project or the Crystallography Open Database and relaxing it with the learned potential PET-OMat"}, "ground_state": {"method": "r²SCAN", "program": "dft", "energy_above_hull_meV_per_atom": 28, "magnetic_order": "none"}, "notes_on_the_results": {"notes": ["The plasma frequency is 5.52 eV in the ab plane and 2.00 along c, with a root mean square of 4.65. On their own k-mesh, these sums have 0.21 states per eV and atom at the Fermi level.", "The resistivity times λ is 15.6 × 10⁻¹⁶ Ω m² in the ab plane and 90.1 along c, with a harmonic mean of 21.5."]}, "run_times": {"this_property": ["r²SCAN single point with band energies (10 atoms, 256 k-points, bands at 50 k-points): 30 s on 4 vCPUs (AMD EPYC).", "r²SCAN single point with band energies, 8 runs (10 atoms, 256 k-points): from 13 s (bands at 105 k-points) to 80 s (bands at 1,632 k-points) on 16 vCPUs (AMD EPYC), summing to 4.5 min.", "BoltzTraP2, band interpolation and Boltzmann transport, 5 runs (10 atoms, 5 bands): from 5 s (105 irreducible k-points) to 28 s (1,632 irreducible k-points) on 4 vCPUs (AMD EPYC), summing to 57 s.", "Together these used 78 vCPU-minutes."]}}